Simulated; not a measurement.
{"formula": "CrIrPt", "space_group": "I4mm", "property": "magnetic ground state among collinear orders", "method": {"name": "r²SCAN", "program": "dft", "known_error": "On metals of V to Ni other than oxides and halides in our tests, it told rightly whether a magnet has a net moment or is an antiferromagnet in 82 of 96, made strong magnets' net moments 14% too large on average, and gave moments to 13 of 22 that have no magnetic order. Its competing phases and elements may have used any of our builds. Put on one zero, their energies agreed within 0.13 meV per atom in nine of ten, but about one magnetic run in fifty ended in another state."}, "notes": ["The moments are spins alone, and a site's is that within a sphere whose radius is about 0.4 of its atom's shortest bond.", "The values with spin–orbit coupling rest on a further run, with no atom moved and the spins started along c. All the others leave it out.", "r²SCAN puts the magnetic metals Cr, Fe and Co too low in energy beside many of their compounds, so one that has been made can seem unstable, most of all where that element is among its competing phases.", "Plain r²SCAN's moments in the antiferromagnetic metals that we tested were about right where the measured ones are large, but 1 to 2 μB too high where those are about 2 μB or less. Plain r²SCAN also gives moments, small or large, to many metals that have no magnetic order."], "caution": "Some of these results are doubtful; see the notes after them.", "structure": {"cell": {"a": 2.714, "c": 11.458}, "sites": [["Cr", "2a", 0, 0, 0], ["Ir", "2a", 0, 0, 0.3461], ["Pt", "2a", 0, 0, 0.6644]], "relaxed_in": "r²SCAN", "starting_structure": "a calculated one from the Alexandria database"}, "values": {"magnetic_order": "antiferromagnetic", "kind_of_order_is_decided_in_this_method": true, "net_moment_μB_per_formula_unit": 0.0, "site_moments_μB": {"Cr": [2.44, -2.44]}, "with_spin_orbit": {"sizes_of_spin_moments_μB": {"Cr": 2.43}}, "without_it_on_the_same_k_points": {"sizes_of_spin_moments_μB": {"Cr": 2.45}}, "list_of_orders": [{"order": "the ground state's order (spins opposed in all of the Cr–Cr pairs at 2.74 Å and half at 5.99 Å)", "energy_meV_per_magnetic_atom": -246}, {"order": "spins opposed in half of the Cr–Cr pairs at 2.74 Å and half at 5.99 Å", "energy_meV_per_magnetic_atom": -130}, {"order": "spins opposed in half of the Cr–Cr pairs at 2.74 Å and 1/4 at 5.99 Å", "energy_meV_per_magnetic_atom": -114}, {"order": "spins opposed in half of the Cr–Cr pairs at 2.74 Å and 3/4 at 5.99 Å", "energy_meV_per_magnetic_atom": -96}, {"order": "parallel spins", "energy_meV_per_magnetic_atom": 0}]}, "ground_state": {"method": "r²SCAN", "program": "dft", "energy_above_hull_meV_per_atom": 77}, "notes_on_the_results": {"notes": ["By their coarse meshes of k-points, the list's energies can be several meV off.", "Spins are opposed in all of the Cr–Cr pairs at 2.71 Å and in none at 3.84 Å. The spins form alternating (110) layers, 1.9 Å apart.", "This is the lowest state found from eight collinear starts. The list's distances and energies, per Cr, are from rougher runs with fewer k-points, on the structure relaxed from parallel spins. With the two compared states relaxed and with the full k-points, this state lies 279 meV per Cr below parallel spins. The list leaves out further states, from +22 up."]}}